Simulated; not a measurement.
{"formula": "Sc5MgAl6", "space_group": "Immm", "property": "plasma frequency and Fermi velocity", "method": {"name": "r²SCAN", "program": "The DFT code and BoltzTraP2 26.3.1", "known_error": "In our tests on 28 metals, its plasma frequencies missed the measured ones by 13% in the median and were mostly too high, most of all in the magnets Fe and FeSn, at 1.7 and 2.6 times the measured."}, "notes": ["BoltzTraP2 interpolated the bands from 1938 irreducible k-points. The sums over the Fermi surface are at 300 K, without spin–orbit coupling. The plasma frequency is Drude's, unscreened. All electrons are taken to have one mean free path λ, which isn't calculated. Correlations that make electrons heavier are left out."], "values": {"plasma_frequency_eV": 2.83, "rms_fermi_velocity_1e5_m_per_s": 3.72, "resistivity_times_mean_free_path_1e-16_ohm_m2": 26.3, "lowest_plasma_frequency_eV": 2.43, "highest_plasma_frequency_eV": 3.18, "resistivity_times_mean_free_path_along_best_axis_1e-16_ohm_m2": 20.7, "resistivity_times_mean_free_path_along_worst_axis_1e-16_ohm_m2": 34.0}, "structure": {"cell": {"a": 4.704, "b": 6.853, "c": 14.169}, "sites": [["Sc", "2a", 0, 0, 0], ["Sc", "4i", 0, 0, 0.3396], ["Sc", "4j", 0.5, 0, 0.1675], ["Mg", "2d", 0.5, 0, 0.5], ["Al", "4h", 0, 0.2559, 0.5], ["Al", "8l", 0, 0.248, 0.1675]], "relaxed_in": "r²SCAN", "starting_structure": "a calculated one from the Alexandria database"}, "ground_state": {"method": "r²SCAN", "program": "dft", "energy_above_hull_meV_per_atom": 53, "magnetic_order": "none"}, "notes_on_the_results": {"notes": ["The plasma frequency is 3.18 eV along a, 2.84 along b and 2.43 along c, with a root mean square of 2.83. On their own k-mesh, these sums have 0.42 states per eV and atom at the Fermi level.", "The resistivity times λ is 20.7 × 10⁻¹⁶ Ω m² along a, 27.5 along b and 34.0 along c, with a harmonic mean of 26.3.", "The remaining notes are on the crystal's structure and ground state.", "The crystal's relaxation began in space group C2/m with 12 atoms in the primitive cell, and ended within 0.03 Å of the higher symmetry of space group Immm."]}, "run_times": {"this_property": ["r²SCAN single point with band energies, 7 runs (12 atoms, 192 k-points): from 9 s (bands at 95 k-points) to 36 s (bands at 1,938 k-points) on 16 vCPUs (AMD EPYC), summing to 2.0 min.", "BoltzTraP2, band interpolation and Boltzmann transport, 4 runs (12 atoms, 7 bands): from 4 s (95 irreducible k-points) to 20 s (1,938 irreducible k-points) on 4 vCPUs (AMD EPYC), summing to 33 s.", "Together these used 34 vCPU-minutes."]}}